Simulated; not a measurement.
{"property": "capture of carriers at a defect's level", "host": "β-Si₃N₄", "formula": "Si3N4", "space_group": "P6_3/m", "defect": "Os on a site of Si", "symbol": "Os_Si", "level": "(-1/-2)", "method": "Every value is calculated by DFT, and not measured, in our plane-wave PAW DFT code. Each is under its method's name: the screened hybrid HSE06; DD-r²SCAN, which is r²SCAN with a share of 1/ε∞ = 0.248 of unscreened exact exchange; the middle-range hybrid HISS; or plain r²SCAN, whose gap is too narrow. The cell has 168 sites, on r²SCAN's lattice, with one mean-value k-point and smooth cutoffs centred on 480 eV (HSE06 and HISS) and 540 eV (DD-r²SCAN and r²SCAN). Each charge's start came from a search of many sites, shapes and spins in r²SCAN and HSE06. HSE06 relaxed those starts. To find two states that a downhill path joins, one charge's structure is then given the other charge and relaxed. Each method relaxed both states at those spins, and followed each along the line through the minima, with closed shells kept unpolarised. Lower electronic states were searched for at both minima's structures, and not at the other points. The points take a looser SCF tolerance than the default, which moved a test's energy by under 0.2 meV. Where the carrier leaves its orbital on the defect, the difference of the two curves is extended as a straight line. Levels have Kumagai and Oba's correction (Phys. Rev. B 89, 195205), and count from that method's own band edges. The ions beyond the cell are added, as a second vibration that a point charge displaces, to the relaxation energies, Huang–Rhys factors, light, barriers and cross-sections. Cross-sections follow Alkauskas, Yan and Van de Walle (Phys. Rev. B 90, 075202), on each method's anharmonic curves. All take HSE06's electron–phonon coupling with the bands within 26 meV of the edge, uncorrected for the cell's charge, and a point charge's Sommerfeld factor at HSE06's harmonic mean mass. That analysis is by our own code. There is no spin–orbit coupling, dispersion term, vibrational entropy or narrowing of the gap by vibrations.", "lab_check": {"result": "This kind missed most of the marks that were set before it was compared with measurements. Only its levels passed. The figures are HSE06's, mostly for Si, Ge and GaN, and no gate oxide or silicon nitride was checked.", "levels": "Passed in HSE06 and DD-r²SCAN, and missed in the other two. 55 of 57 were found, and missed by 0.13 eV on average (10% of the gap), and by up to 0.67. DD-r²SCAN's missed by 0.13, HISS's by 0.18 and r²SCAN's by 0.28. Differences within a host missed by 0.14 eV, which is 90% of their mean size, though those over 0.2 eV had the right sign in 93% of pairs. The only three in oxides (Ga₂O₃ and ZnO) were all about 0.4 eV too shallow (34 to 71% of their depth). HSE06's gaps of GaN and AlN are 8% too narrow, and the other hybrids' 5 to 16% too wide. Oxides' gaps may be further off.", "relaxation_energies": "Missed. 20 were too large by 0.17 eV on average (53% of the measured mean), as an offset and not a factor, and the other hybrids' were larger still. In GaN about 0.07 eV of that comes from how the measured ones are defined. Changes within a host were good to 28%, and those over 0.1 eV had the right sign in 96% of pairs. Ten phonon energies were 37% too low, largely as they leave out the ions beyond the cell.", "light": "Missed. All 16 energies were too low, by 0.45 eV on average (17%; DD-r²SCAN's missed by 12% and HISS's by 11%) and by up to 1.3 in ZnO, though changes over 0.2 eV within a host all had the right sign. Ten widths in GaN were within 11% on average, but their order was unreliable.", "cross_sections": "Missed badly. 30 of 44 got a value. The 16 that release under three times their relaxation energy were off by a median factor of 10, and by up to 10⁵. The other 14 were off by a median factor of about 6,000, and by up to 10¹⁰ or more, nearly all too low, as were all 7 at attractive centres.", "barriers": "Missed. The cross-sections' own had a value for only 11, which missed by 0.02 eV on average, or as much as their size. Of the 16 classical barriers on the curves, 8 were under 0.1 eV, and the rest were 0.12 to 2.3 eV. So a high barrier or a small cross-section here doesn't show that the real capture is slow."}, "known_error": "A random sample, of 69 levels of 25 defects, was repeated in HSE06 in a cell about twice as large, at one k-point. In gaps over 2 eV the levels moved by 0.3% of the gap on average, the relaxation energies by 1.5% of their mean and the barriers by 5% of theirs. In narrower gaps those were 1.3%, 7% and 27%, the last mostly in a few cases. Cross-sections typically moved under twofold, but at worst by over 10⁵ (in Ge). By the later, fuller set of those repeats, about one in nine distances between the minima, and one in seven Huang–Rhys factors, moved by 10% or more. Searching 26 crossings in all coordinates changed their barriers by about 20% of their mean, and lowered 5 by over 0.1 eV. In a small cell, VASP's HSE06 repeated 172 sums of the two relaxation energies to 0.3% of their mean in the wider gaps, and to 0.5% in the narrower. In one more it ended in another electronic state, and was 55% higher. A barrier that rests on an extended curve is rough. Searching 47 defects again, with three times the random moves, found a state that was over 0.1 eV lower at 5 of their 154 stable charges (3%), all in oxides.", "definitions": "Q is the mass-weighted distance along the straight line from the higher charge's minimum (x = 0) to the lower's (x = 1). A charge's relaxation energy is its energy at the other's structure above its own minimum. Its phonon energy is from the cell's curvature along Q about that minimum, and its Huang–Rhys factor counts the phonons in its relaxation. A barrier on the curves is the least classical energy at which the two states meet, with the carrier at its band's edge. Tunnelling or a crossing off the line can make a real activation energy far lower, and a repulsive centre's field adds to it. Marcus's is (released − λ)²/4λ, for the mean relaxation energy λ, where the two are within twofold. A capture is inverted if it releases more than the final charge's relaxation energy. Light's energies are vertical ones, between the level and that band's edge. They're given where they lie in the gap and both charges keep the carrier on the defect, and don't show that it glows. A width is at half height, for a Gaussian. It takes one vibration along the line for all those in the cell, and so is narrower than they would give wherever soft and stiff ones both take part. A cross-section is for direct capture by many phonons alone, into one final structure, and is the coefficient over √(3kT/m), with the density-of-states mass. It leaves out capture through excited or hydrogen-like states, other vibrations, Auger capture and light, so a real one can be far larger. The carrier is taken to be in its band, though many oxides trap holes by themselves. A host's atom between the sites, with an empty site beside it, has sometimes just swung aside by about 1 Å, with its bonds whole. A small v is a vacancy.", "notes_with_values_in_HSE06_unless_they_name_another_method": ["Some of these results are doubtful; see the notes after them."], "band_gap_eV": {"HSE06": 5.77, "DD-r²SCAN": 6.95, "HISS": 6.62, "r²SCAN": 4.99}, "level_above_valence_band_eV": {"HSE06": 4.59, "DD-r²SCAN": 5.27, "HISS": 5.25, "r²SCAN": 4.0}, "distance_between_the_minima_u½Å": {"HSE06": 2.33, "DD-r²SCAN": 2.47, "HISS": 2.25, "r²SCAN": 2.57}, "longest_move_of_an_atom_Å": {"HSE06": 0.14, "DD-r²SCAN": 0.15, "HISS": 0.13, "r²SCAN": 0.15}, "part_of_each_relaxation_energy_from_ions_beyond_the_cell_eV": 0.21, "states": [{"charge": -1, "net_spin_μB": 1, "structure_in_HSE06": "One Os lies 0.44 Å from a 4-fold site of Si, with 5 N at 1.89 to 2.46 Å.", "relaxation_energy_eV": {"HSE06": 0.79, "DD-r²SCAN": 0.83, "HISS": 0.81, "r²SCAN": 0.8}, "phonon_energy_meV": {"HSE06": 30, "DD-r²SCAN": 29, "HISS": 32, "r²SCAN": 28}, "Huang_Rhys_factor": {"HSE06": 21.0, "DD-r²SCAN": 23.0, "HISS": 21.0, "r²SCAN": 23.0}}, {"charge": -2, "net_spin_μB": 0, "structure_in_HSE06": "One Os lies 0.57 Å from a 4-fold site of Si, with 5 N at 1.92 to 2.38 Å.", "relaxation_energy_eV": {"HSE06": 0.74, "DD-r²SCAN": 0.78, "HISS": 0.77, "r²SCAN": 0.74}, "phonon_energy_meV": {"HSE06": 30, "DD-r²SCAN": 29, "HISS": 31, "r²SCAN": 27}, "Huang_Rhys_factor": {"HSE06": 20.0, "DD-r²SCAN": 21.0, "HISS": 20.0, "r²SCAN": 21.0}}], "electron_capture": {"reaction": "Os_Si(-1) + e⁻ → Os_Si(-2)", "centre": "repulsive", "energy_released_eV": {"HSE06": 1.18, "DD-r²SCAN": 1.68, "HISS": 1.37, "r²SCAN": 0.99}, "barrier_on_the_curves_eV": {"HSE06": 0.07, "DD-r²SCAN": "not found, as too few points count", "r²SCAN": 0.03}, "Marcus's_barrier_eV": {"HSE06": 0.06, "DD-r²SCAN": 0.24, "HISS": 0.11, "r²SCAN": 0.02}, "emitted_light_eV": {"HSE06": 0.44, "DD-r²SCAN": 0.9, "HISS": 0.6, "r²SCAN": 0.25}, "its_width_at_0_K_eV": {"DD-r²SCAN": 0.48}, "absorbed_light_that_frees_the_carrier_eV": {"HSE06": 1.97, "DD-r²SCAN": 2.51, "HISS": 2.18, "r²SCAN": 1.79}, "doubts_on_the_cross_section": "With the coupling at Os_Si(-1) instead, HSE06 gives 2.5e-19 cm².", "direct_multiphonon_cross_section_at_300_K_cm²": {"HSE06": 3.1e-18, "HISS": 9.3e-19, "r²SCAN": 9.6e-18}, "its_range_among_the_hybrids_in_decades": 0.5, "in_HSE06": {"coupling_eV_per_u½Å": 0.024, "coupling_taken_at": "Os_Si(-2)", "Sommerfeld_factor_at_300_K": 0.0019, "coefficient_at_300_K_cm³_per_s": 4.3e-11, "cross_section_cm²": {"150 K": 3.6e-19, "450 K": 9.3e-18}, "its_activation_energy_near_300_K_eV": 0.07}}, "hole_capture": {"reaction": "Os_Si(-2) + h⁺ → Os_Si(-1)", "centre": "attractive", "energy_released_eV": {"HSE06": 4.59, "DD-r²SCAN": 5.27, "HISS": 5.25, "r²SCAN": 4.0}, "barrier_on_the_curves_eV": {"HSE06": "over 2.5", "DD-r²SCAN": "over 2.5", "HISS": "over 2.5", "r²SCAN": "over 2.5"}, "Marcus's_barrier_eV": {"HSE06": "over 2.5", "DD-r²SCAN": "over 2.5", "HISS": "over 2.5", "r²SCAN": "over 2.5"}, "emitted_light_eV": {"HSE06": 3.8, "DD-r²SCAN": 4.45, "HISS": 4.44, "r²SCAN": 3.2}, "its_width_at_0_K_eV": {"HSE06": 0.5, "DD-r²SCAN": 0.5, "HISS": 0.51, "r²SCAN": 0.49}, "absorbed_light_that_frees_the_carrier_eV": {"HSE06": 5.33, "DD-r²SCAN": 6.05, "HISS": 6.02, "r²SCAN": 4.74}, "doubts_on_the_cross_section": "In HSE06 the capture releases over three times its relaxation energy, where one vibration gives far too little, and other routes usually take over. An attractive centre often captures much faster through its hydrogen-like states.", "direct_multiphonon_cross_section_at_300_K_cm²": {"HSE06": "under 1e-24", "DD-r²SCAN": "under 1e-24", "HISS": "under 1e-24", "r²SCAN": "under 1e-24"}, "in_HSE06": {"coupling_eV_per_u½Å": 0.028, "coupling_taken_at": "Os_Si(-1)", "Sommerfeld_factor_at_300_K": 41.0}}, "agreement_between_methods": {"the_level_lies": {"in the gap's upper half": "HSE06, DD-r²SCAN, HISS and r²SCAN"}, "the_lower_barrier_on_the_curves_is": {"the electron's": "HSE06, HISS and r²SCAN"}, "the_electron's_capture_is": {"inverted": "HSE06, DD-r²SCAN, HISS and r²SCAN"}, "the_hole's_capture_is": {"inverted": "HSE06, DD-r²SCAN, HISS and r²SCAN"}, "range_of_λ_among_the_hybrids_as_percent_of_its_mean": 4}, "atoms_in_HSE06": {"orbital_that_takes_the_carrier": "By Löwdin's projections at x = 0.5 and one k-point, which can make like atoms differ, it has 66% on Os1 (mostly d), 7% on N1 (mostly p), 5% on N2 (mostly p) and 5% on N3 (mostly p), and 1% on the half of the atoms that is furthest from the defect.", "bonds_and_near_distances_that_change_most_Å_from_-1_to_-2": ["N4–Os1 2.100 → 2.180", "N2–Os1 2.007 → 2.083", "N5–Os1 2.458 → 2.382", "N3–Os1 2.008 → 2.081", "Si1–N1 1.675 → 1.640", "N1–Os1 1.895 → 1.923"], "columns": "atom | place at x = 0, in Å from the defect's middle | move to x = 1, in Å | moments at x = 0 and 1, in μB | Bader charges likewise", "nearest_atoms": ["Os1 | 0.00 0.00 0.00 | -0.04 0.13 0.00 | 0.66 0.00 | 1.27 0.90", "N1 | 0.62 1.79 0.00 | 0.09 0.11 0.01 | 0.04 0.00 | -2.06 -2.15", "N2 | -0.54 -1.02 -1.64 | 0.01 -0.09 0.04 | 0.06 0.00 | -2.12 -2.19", "N3 | -0.54 -1.03 1.64 | 0.01 -0.09 -0.04 | 0.06 0.00 | -2.13 -2.19", "N4 | 1.88 -0.93 0.00 | 0.01 0.05 0.00 | 0.02 0.00 | -2.12 -2.16", "N5 | -2.09 1.29 0.00 | -0.03 0.01 0.00 | 0.00 0.00 | -2.31 -2.33", "Si1 | 2.25 2.21 0.00 | 0.07 0.03 0.00 | 0.01 0.00 | 3.20 3.20", "N6 | 2.09 3.92 0.00 | 0.11 0.04 0.00 | 0.01 0.00 | -2.40 -2.40"]}, "curves_in_HSE06": {"columns": "x | Q in u½Å | the cell's energy in eV above its own minimum, of Os_Si(-1) | of Os_Si(-2). Brackets mark a point that the curve leaves out, as one charge's electrons are changing their state there or before it, and a dash one that wasn't obtained.", "points": ["-2.39 | -5.58 | (2.438) | –", "-1.01 | -2.36 | (0.549) | (1.838)", "-0.49 | -1.14 | 0.139 | 1.153", "0.00 | 0.00 | 0.000 | 0.537", "0.25 | 0.58 | 0.037 | 0.307", "0.50 | 1.16 | 0.147 | 0.138", "0.75 | 1.75 | 0.330 | 0.035", "1.00 | 2.33 | 0.587 | 0.000", "1.50 | 3.50 | 1.322 | 0.148", "2.00 | 4.66 | 2.355 | 0.614", "2.49 | 5.81 | 3.671 | 1.416", "2.99 | 6.96 | 5.341 | 2.619"]}, "host_crystal": {"primitive_cell_Å": ["0.0000 0.0000 -2.9061", "3.8027 -6.5865 0.0000", "-7.6055 0.0000 0.0000"], "supercell_matrix": [[0, 2, 1], [0, 1, -1], [-4, -1, 0]], "nearest_image_Å": 13.2, "means_over_directions_in_r²SCAN": {"optical_permittivity": 4.02, "static_permittivity": 7.75, "mean_longitudinal_optical_phonon_meV": 130}, "masses_of_one_band_and_valley_in_HSE06": {"electron": {"density_of_states": 0.71, "harmonic_mean": 0.47}, "hole": {"density_of_states": 1.0, "harmonic_mean": 0.96}}}, "notes_on_the_results": {"notes_with_values_in_HSE06_unless_they_name_another_method": ["This Os_Si(-2) lies 0.24 eV above the lowest that was found at that charge, and so is metastable. The level between the two charges' lowest states is at 4.35 eV from the valence band's edge.", "Os_Si(-2) is never the lowest charge (a negative U), by at least 0.12 eV: -1 and -3 are equal at 4.22 eV from the valence band's edge.", "At its own structure Os_Si(-2) has a lower electronic state than the one whose values are given: by 0.10 eV in DD-r²SCAN (net spin 0 μB), 0.05 eV in HISS (net spin 0 μB) and 0.04 eV in r²SCAN (net spin 0 μB).", "At the other charge's structure Os_Si(-2) has a lower electronic state than the one whose values are given: by 0.19 eV in HSE06 (net spin 2 μB), 0.32 eV in DD-r²SCAN (net spin 2 μB), 0.28 eV in HISS (net spin 2 μB) and 0.21 eV in r²SCAN (net spin 2 μB)."]}, "run_times": ["HSE06 relaxation and search for lower electronic states in our DFT code, 4 runs (168 atoms): 33 to 43 s each on one H200.", "HSE06 in our DFT code: both charges' relaxations, the points of both curves, and the searches for lower electronic states (168 atoms): 162 s on one H200.", "HSE06 relaxation of the perfect supercell, and band edges in the primitive cell, in our DFT code (168 atoms): 27 s on one H200.", "HSE06 electron–phonon couplings with the band edges in our DFT code (168 atoms): 113 s on one H200.", "DD-r²SCAN in our DFT code: both charges' relaxations, the points of both curves, and the searches for lower electronic states (168 atoms): 502 s on one H200.", "DD-r²SCAN relaxation of the perfect supercell, and band edges in the primitive cell, in our DFT code (168 atoms): 16 s on one H200.", "HISS in our DFT code: both charges' relaxations, the points of both curves, and the searches for lower electronic states (168 atoms): 447 s on one H200.", "HISS relaxation of the perfect supercell, and band edges in the primitive cell, in our DFT code (168 atoms): 37 s on one H200.", "r²SCAN in our DFT code: both charges' relaxations, the points of both curves, and the searches for lower electronic states (168 atoms): 1,259 s on 32 vCPUs (AMD EPYC).", "r²SCAN relaxation of the perfect supercell, and band edges in the primitive cell, in our DFT code (168 atoms): 9 s on 32 vCPUs (AMD EPYC)."]}